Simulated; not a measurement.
{"material": "amorphous Ti₀.₇Hf₀.₃O₂ on Si", "family": "amorphous insulators on silicon, germanium and other cubic channels", "design": {"channel": "Si", "host": "Ti", "guest": "Hf", "share": 0.3, "nitrogen": 0}, "what": "one periodic stack of amorphous Ti₀.₇Hf₀.₃O₂ and Si(001), with two interfaces", "formula": "Hf11Ti26O90Si88", "method": "A stack is periodic, with two abrupt interfaces on Si(001), and has no native oxide, interlayer, hydrogen or fixed charge. The insulator has just enough extra anions to take the electrons of the faces' cut bonds. The insulator was melted and quenched between the faces by the learned potential PET-MAD, with every mass set to 25 u, under restraints that keep the channel whole, its back bonds free of anions, the anions apart and the film unpolarised. Then r²SCAN relaxed it for up to about eight steps at one k-point, with the channel's inner planes held, and lined up the two sides by the potentials at their atoms. The insulator's edges are medians over 6 cells of the glass alone, which PET-MAD quenched and r²SCAN relaxed. They are from PBE0 with 1/ε∞ of exact exchange, in one snapshot of PET-MAD's zero-point and 300 K vibrations. The channel's edges are HSE06's at r²SCAN's lattice, with the valence edge raised as spin–orbit coupling raises r²SCAN's. The code is our DFT code, but for the channel's lattice and spin–orbit shift and the glass's ε∞, which are VASP's.", "check_against_measurements": {"summary": "This method failed its check, against internal photoemission from one group on 12 channels and photoemission from seven groups on silicon. Between channels, a change in the insulator's conduction edge over the channel's valence edge was 0.68 eV off (root mean square), where 0.5 was allowed and predicting no change gives 0.70. A change of insulator was 0.69 eV off for electrons, against 0.64, and 0.87 for holes, against 0.92. Without silica, both were about twice as far off as predicting no change. Against internal photoemission, the conduction edges of insulators other than silica lay 0.5 eV too low on silicon, on average, and 0.5 eV too high on germanium. Barriers for holes were 0.7 eV too high on average, and Al₂O₃'s and HfO₂'s on silicon 0.9 to 2.3 eV too high. Nine of the alloy channels weren't compared, SiGe among them. The channel's gap, which the barrier for electrons subtracts, is unchecked, as are the density, the permittivity and the bonds.", "properties": {}}, "caveats": ["The potential feels no long-range field, and it sets where the ions near the interface end up, and so the interface's dipole. Melting eight pairs again in r²SCAN moved their mean barriers by up to 0.7 eV, and the standard errors leave that out.", "A stack has a gap if r²SCAN gives it over 0.3 eV at its one k-point. The others are averaged in, and the mean is unsound if they are the majority.", "By our own rule, a cell is partly crystallised if its cations' strongest Bragg peak is over half a perfect crystal's. Glassy ones have 0.15 to 0.4 of it, and some lie between.", "The hybrid's gaps of these glasses can miss those of real films by about 2 eV either way. Silica's is 9.9 eV against a measured 8.9 (Afanas'ev and Stesmans, 2000)."], "against_photoemission": "This very pair wasn't compared. In the check's TiO₂ on Si, the barrier for holes is 1.13 eV above one group's measured value. This design may miss by another amount.", "this_stack": {"electron_barrier_ev": 0.441, "hole_barrier_ev": 3.36, "r2scan_gap_at_one_k_point_ev": 0.55}, "mean_of_all_stacks": {"electron_barrier_ev": 0.299, "hole_barrier_ev": 3.501, "percent_with_a_gap": 60.0}, "partly_crystallised": false, "strongest_bragg_peak_of_the_cations": 0.302, "mean_atom_of_the_channel_faces": {"bonds_to_insulator_anions": 2.0, "bonds_to_insulator_cations": 0.0, "bonds_along_the_face": 0.0, "share_with_under_four_bonds": 0.0}, "largest_force_left_ev_angstrom": 0.086, "quench_ps": 13.8, "structure_from_learned_potential": {"lattice_angstrom": [[10.88, 0.0, 0.0], [0.0, 10.88, 0.0], [0.0, 0.0, 30.416]], "sites_fractional": [["Si", 0.0122, 0.0217, 0.4462], ["Si", 0.2391, 0.2092, 0.4549], ["Si", 0.0193, 0.5219, 0.4463], ["Si", 0.2255, 0.7288, 0.4483], ["Si", 0.528, 0.0152, 0.4417], ["Si", 0.7399, 0.2187, 0.4494], ["Si", 0.5253, 0.5167, 0.4485], ["Si", 0.7171, 0.741, 0.4486], ["Si", 0.1343, 0.3699, 0.4083], ["Si", 0.3762, 0.1222, 0.403], ["Si", 0.122, 0.874, 0.4042], ["Si", 0.3752, 0.6223, 0.4055], ["Si", 0.6327, 0.3717, 0.4059], ["Si", 0.8768, 0.1257, 0.3997], ["Si", 0.627, 0.8737, 0.397], ["Si", 0.8726, 0.6325, 0.4054], ["Si", 0.0049, 0.2555, 0.359], ["Si", 0.2497, 0.9977, 0.3586], ["Si", 0.9974, 0.7514, 0.3585], ["Si", 0.2511, 0.4968, 0.3599], ["Si", 0.5011, 0.2522, 0.3594], ["Si", 0.7534, 0.0003, 0.3556], ["Si", 0.4948, 0.7473, 0.3574], ["Si", 0.7527, 0.5005, 0.3597], ["Si", 0.125, 0.125, 0.313], ["Si", 0.375, 0.375, 0.313], ["Si", 0.125, 0.625, 0.313], ["Si", 0.375, 0.875, 0.313], ["Si", 0.625, 0.125, 0.313], ["Si", 0.875, 0.375, 0.313], ["Si", 0.625, 0.625, 0.313], ["Si", 0.875, 0.875, 0.313], ["Si", 0.0, 0.0, 0.2683], ["Si", 0.25, 0.25, 0.2683], ["Si", 0.0, 0.5, 0.2683], ["Si", 0.25, 0.75, 0.2683], ["Si", 0.5, 0.0, 0.2683], ["Si", 0.75, 0.25, 0.2683], ["Si", 0.5, 0.5, 0.2683], ["Si", 0.75, 0.75, 0.2683], ["Si", 0.125, 0.375, 0.2236], ["Si", 0.375, 0.125, 0.2236], ["Si", 0.125, 0.875, 0.2236], ["Si", 0.375, 0.625, 0.2236], ["Si", 0.625, 0.375, 0.2236], ["Si", 0.875, 0.125, 0.2236], ["Si", 0.625, 0.875, 0.2236], ["Si", 0.875, 0.625, 0.2236], ["Si", 0.0, 0.25, 0.1788], ["Si", 0.25, 0.0, 0.1788], ["Si", 0.0, 0.75, 0.1788], ["Si", 0.25, 0.5, 0.1788], ["Si", 0.5, 0.25, 0.1788], ["Si", 0.75, 0.0, 0.1788], ["Si", 0.5, 0.75, 0.1788], ["Si", 0.75, 0.5, 0.1788], ["Si", 0.125, 0.125, 0.1341], ["Si", 0.375, 0.375, 0.1341], ["Si", 0.125, 0.625, 0.1341], ["Si", 0.375, 0.875, 0.1341], ["Si", 0.625, 0.125, 0.1341], ["Si", 0.875, 0.375, 0.1341], ["Si", 0.625, 0.625, 0.1341], ["Si", 0.875, 0.875, 0.1341], ["Si", 0.0021, 0.9986, 0.0892], ["Si", 0.2468, 0.2547, 0.089], ["Si", 0.9998, 0.5008, 0.0889], ["Si", 0.2481, 0.7511, 0.0895], ["Si", 0.4971, 0.0033, 0.0887], ["Si", 0.7463, 0.2511, 0.0876], ["Si", 0.5068, 0.492, 0.0888], ["Si", 0.7477, 0.7516, 0.0908], ["Si", 0.126, 0.3837, 0.0425], ["Si", 0.3686, 0.1269, 0.0442], ["Si", 0.1254, 0.8717, 0.0425], ["Si", 0.3772, 0.6226, 0.0498], ["Si", 0.6258, 0.3675, 0.0372], ["Si", 0.8746, 0.1256, 0.046], ["Si", 0.6236, 0.8763, 0.0462], ["Si", 0.87, 0.6243, 0.0465], ["Si", 0.0141, 0.2364, 0.0021], ["Si", 0.2215, 0.0244, 0.9996], ["Si", 0.9739, 0.7655, 0.0025], ["Si", 0.2777, 0.4942, 0.0005], ["Si", 0.4644, 0.2661, 0.9947], ["Si", 0.7687, 0.9809, 0.0031], ["Si", 0.5144, 0.7279, 0.0058], ["Si", 0.7303, 0.5276, 0.9978], ["O", 0.7156, 0.0395, 0.5483], ["O", 0.9415, 0.7865, 0.6534], ["O", 0.3454, 0.8476, 0.8015], ["O", 0.2678, 0.9335, 0.6746], ["O", 0.1834, 0.7771, 0.8799], ["Hf", 0.8894, 0.3842, 0.5411], ["O", 0.2079, 0.039, 0.5871], ["O", 0.4456, 0.9975, 0.5696], ["O", 0.7222, 0.4333, 0.5544], ["O", 0.2782, 0.5326, 0.7546], ["O", 0.8674, 0.8707, 0.988], ["Hf", 0.4051, 0.2157, 0.8053], ["O", 0.9355, 0.9936, 0.4915], ["O", 0.5347, 0.3403, 0.7785], ["Hf", 0.9235, 0.2958, 0.8043], ["O", 0.2792, 0.3408, 0.8142], ["Ti", 0.625, 0.9328, 0.7248], ["Ti", 0.5101, 0.7895, 0.8023], ["Ti", 0.8655, 0.0844, 0.5352], ["O", 0.5558, 0.6243, 0.7841], ["Hf", 0.3591, 0.1634, 0.5642], ["O", 0.5033, 0.2708, 0.5632], ["O", 0.655, 0.4821, 0.7254], ["O", 0.7028, 0.802, 0.9188], ["O", 0.6176, 0.625, 0.9933], ["O", 0.1184, 0.4078, 0.6972], ["O", 0.955, 0.4671, 0.4901], ["O", 0.8749, 0.3075, 0.728], ["Ti", 0.585, 0.63, 0.717], ["Ti", 0.0255, 0.0168, 0.766], ["O", 0.2692, 0.0059, 0.9493], ["O", 0.7129, 0.9096, 0.6724], ["O", 0.5004, 0.9848, 0.9051], ["Ti", 0.1985, 0.7205, 0.5483], ["O", 0.7674, 0.0561, 0.8672], ["O", 0.354, 0.3282, 0.6988], ["Ti", 0.8656, 0.802, 0.7071], ["O", 0.0238, 0.1972, 0.8579], ["O", 0.217, 0.5547, 0.5504], ["Hf", 0.6869, 0.2924, 0.7325], ["O", 0.7068, 0.755, 0.7299], ["O", 0.4891, 0.4583, 0.4955], ["O", 0.5875, 0.2465, 0.6813], ["Ti", 0.5539, 0.422, 0.5503], ["O", 0.2623, 0.7811, 0.497], ["O", 0.7824, 0.5132, 0.9476], ["O", 0.6215, 0.9212, 0.7947], ["O", 0.2509, 0.5749, 0.9568], ["O", 0.6222, 0.6587, 0.6535], ["O", 0.4559, 0.7755, 0.96], ["Ti", 0.1799, 0.8207, 0.8225], ["Ti", 0.437, 0.1817, 0.6863], ["Hf", 0.9444, 0.6084, 0.7997], ["Ti", 0.2187, 0.4919, 0.807], ["O", 0.889, 0.3702, 0.8681], ["Ti", 0.1986, 0.6125, 0.9011], ["O", 0.4272, 0.5934, 0.6901], ["O", 0.495, 0.0184, 0.703], ["O", 0.0867, 0.4865, 0.8957], ["Hf", 0.4229, 0.6527, 0.6255], ["O", 0.6831, 0.0971, 0.7458], ["O", 0.9562, 0.0088, 0.5864], ["Hf", 0.8813, 0.7812, 0.9106], ["O", 0.9377, 0.695, 0.7434], ["O", 0.9549, 0.9446, 0.9058], ["O", 0.4849, 0.8121, 0.7361], ["Hf", 0.5984, 0.899, 0.5347], ["O", 0.0426, 0.7611, 0.5613], ["O", 0.9729, 0.2913, 0.9542], ["O", 0.0456, 0.4451, 0.7989], ["O", 0.7219, 0.8168, 0.4938], ["Hf", 0.3383, 0.937, 0.7347], ["Ti", 0.9338, 0.8411, 0.5974], ["Ti", 0.6325, 0.4761, 0.8004], ["O", 0.6312, 0.4773, 0.8592], ["O", 0.11, 0.1234, 0.9952], ["Ti", 0.0819, 0.1427, 0.5992], ["O", 0.8121, 0.2366, 0.4973], ["O", 0.046, 0.1763, 0.6562], ["O", 0.356, 0.1191, 0.753], ["O", 0.8955, 0.695, 0.8545], ["O", 0.0432, 0.94, 0.8248], ["Ti", 0.6433, 0.8048, 0.6278], ["O", 0.5516, 0.7617, 0.5752], ["O", 0.2562, 0.5352, 0.6379], ["O", 0.1623, 0.9226, 0.7577], ["O", 0.3728, 0.383, 0.9878], ["O", 0.2917, 0.7753, 0.5957], ["O", 0.2043, 0.2814, 0.5881], ["O", 0.7405, 0.2677, 0.8003], ["O", 0.7086, 0.0488, 0.9614], ["Ti", 0.5405, 0.8259, 0.911], ["O", 0.507, 0.7504, 0.8595], ["Ti", 0.7507, 0.4208, 0.8975], ["O", 0.1256, 0.6736, 0.8048], ["Ti", 0.6979, 0.0901, 0.808], ["O", 0.0017, 0.7071, 0.9539], ["O", 0.0055, 0.4521, 0.5878], ["Ti", 0.3447, 0.9382, 0.6214], ["O", 0.1198, 0.1189, 0.4602], ["O", 0.4732, 0.8422, 0.6437], ["O", 0.3013, 0.2113, 0.503], ["O", 0.5647, 0.1489, 0.839], ["O", 0.2036, 0.2514, 0.9174], ["Hf", 0.6297, 0.1173, 0.9083], ["Ti", 0.2848, 0.4737, 0.6982], ["O", 0.9156, 0.9494, 0.7295], ["Ti", 0.1688, 0.4498, 0.5934], ["O", 0.6853, 0.2885, 0.9194], ["Ti", 0.0312, 0.2741, 0.705], ["O", 0.6295, 0.119, 0.4582], ["O", 0.4781, 0.5159, 0.59], ["O", 0.8042, 0.4889, 0.7947], ["O", 0.467, 0.1991, 0.945], ["O", 0.0661, 0.1862, 0.7566], ["O", 0.1209, 0.6252, 0.4616], ["O", 0.38, 0.1315, 0.6347], ["O", 0.6253, 0.625, 0.4581], ["O", 0.294, 0.5596, 0.8576], ["Ti", 0.3215, 0.132, 0.9131], ["O", 0.9634, 0.2184, 0.5598], ["Ti", 0.945, 0.046, 0.8599], ["Ti", 0.055, 0.3236, 0.9029], ["O", 0.7733, 0.8227, 0.5869], ["O", 0.328, 0.1177, 0.8556], ["O", 0.8871, 0.0944, 0.8005], ["O", 0.488, 0.939, 0.4848]]}, "structure_after_r2scan": {"lattice_angstrom": [[10.88, 0.0, 0.0], [0.0, 10.88, 0.0], [0.0, 0.0, 30.416]], "sites_fractional": [["Si", 0.0104, 0.0217, 0.4451], ["Si", 0.2314, 0.215, 0.451], ["Si", 0.0132, 0.5203, 0.4463], ["Si", 0.2207, 0.7256, 0.4483], ["Si", 0.5193, 0.016, 0.4368], ["Si", 0.7334, 0.2131, 0.4493], ["Si", 0.5239, 0.5191, 0.4467], ["Si", 0.7118, 0.7455, 0.4473], ["Si", 0.1278, 0.3721, 0.4072], ["Si", 0.3703, 0.1279, 0.4007], ["Si", 0.1209, 0.873, 0.4045], ["Si", 0.3719, 0.6229, 0.4053], ["Si", 0.6311, 0.3711, 0.4061], ["Si", 0.8729, 0.1247, 0.3998], ["Si", 0.6239, 0.8742, 0.3949], ["Si", 0.8692, 0.6343, 0.4063], ["Si", 0.0022, 0.2536, 0.3584], ["Si", 0.2478, 0.9967, 0.358], ["Si", 0.9964, 0.7501, 0.3585], ["Si", 0.2493, 0.4966, 0.3593], ["Si", 0.5014, 0.2533, 0.3584], ["Si", 0.7527, 0.9995, 0.3548], ["Si", 0.4927, 0.7456, 0.3566], ["Si", 0.7522, 0.5005, 0.3597], ["Si", 0.125, 0.125, 0.313], ["Si", 0.375, 0.375, 0.313], ["Si", 0.125, 0.625, 0.313], ["Si", 0.375, 0.875, 0.313], ["Si", 0.625, 0.125, 0.313], ["Si", 0.875, 0.375, 0.313], ["Si", 0.625, 0.625, 0.313], ["Si", 0.875, 0.875, 0.313], ["Si", 0.0, 0.0, 0.2683], ["Si", 0.25, 0.25, 0.2683], ["Si", 0.0, 0.5, 0.2683], ["Si", 0.25, 0.75, 0.2683], ["Si", 0.5, 0.0, 0.2683], ["Si", 0.75, 0.25, 0.2683], ["Si", 0.5, 0.5, 0.2683], ["Si", 0.75, 0.75, 0.2683], ["Si", 0.125, 0.375, 0.2236], ["Si", 0.375, 0.125, 0.2236], ["Si", 0.125, 0.875, 0.2236], ["Si", 0.375, 0.625, 0.2236], ["Si", 0.625, 0.375, 0.2236], ["Si", 0.875, 0.125, 0.2236], ["Si", 0.625, 0.875, 0.2236], ["Si", 0.875, 0.625, 0.2236], ["Si", 0.0, 0.25, 0.1788], ["Si", 0.25, 0.0, 0.1788], ["Si", 0.0, 0.75, 0.1788], ["Si", 0.25, 0.5, 0.1788], ["Si", 0.5, 0.25, 0.1788], ["Si", 0.75, 0.0, 0.1788], ["Si", 0.5, 0.75, 0.1788], ["Si", 0.75, 0.5, 0.1788], ["Si", 0.125, 0.125, 0.1341], ["Si", 0.375, 0.375, 0.1341], ["Si", 0.125, 0.625, 0.1341], ["Si", 0.375, 0.875, 0.1341], ["Si", 0.625, 0.125, 0.1341], ["Si", 0.875, 0.375, 0.1341], ["Si", 0.625, 0.625, 0.1341], ["Si", 0.875, 0.875, 0.1341], ["Si", 0.0031, 0.9992, 0.0896], ["Si", 0.2482, 0.2541, 0.0892], ["Si", 0.0008, 0.4992, 0.0889], ["Si", 0.2498, 0.7497, 0.09], ["Si", 0.4981, 0.0024, 0.0885], ["Si", 0.7494, 0.2498, 0.0877], ["Si", 0.5069, 0.4931, 0.0883], ["Si", 0.7465, 0.7523, 0.0908], ["Si", 0.1286, 0.3826, 0.0421], ["Si", 0.3721, 0.1289, 0.044], ["Si", 0.1286, 0.8728, 0.0438], ["Si", 0.3761, 0.623, 0.0484], ["Si", 0.6325, 0.3706, 0.0374], ["Si", 0.8786, 0.1258, 0.0452], ["Si", 0.6237, 0.8769, 0.0447], ["Si", 0.8717, 0.6258, 0.0474], ["Si", 0.021, 0.2351, 0.0013], ["Si", 0.2241, 0.0243, 0.0012], ["Si", 0.9791, 0.7652, 0.0045], ["Si", 0.28, 0.4903, 0.9995], ["Si", 0.4724, 0.2704, 0.9968], ["Si", 0.7754, 0.9782, 0.0034], ["Si", 0.5145, 0.7271, 0.0049], ["Si", 0.7341, 0.5334, 0.9972], ["O", 0.7122, 0.0327, 0.5502], ["O", 0.9601, 0.7762, 0.6616], ["O", 0.3364, 0.8308, 0.7965], ["O", 0.2633, 0.9598, 0.6709], ["O", 0.2099, 0.7686, 0.8809], ["Hf", 0.8793, 0.378, 0.54], ["O", 0.2002, 0.0423, 0.5845], ["O", 0.4303, 0.0039, 0.5625], ["O", 0.7133, 0.4332, 0.5527], ["O", 0.2726, 0.508, 0.7574], ["O", 0.8698, 0.8651, 0.987], ["Hf", 0.4096, 0.1996, 0.811], ["O", 0.9341, 0.9914, 0.4909], ["O", 0.5422, 0.3398, 0.783], ["Hf", 0.9383, 0.2615, 0.8058], ["O", 0.2804, 0.3225, 0.8206], ["Ti", 0.6237, 0.9488, 0.7198], ["Ti", 0.5079, 0.7953, 0.7995], ["Ti", 0.8632, 0.0748, 0.5359], ["O", 0.5489, 0.6362, 0.7799], ["Hf", 0.3456, 0.1717, 0.5597], ["O", 0.4862, 0.2843, 0.5632], ["O", 0.6387, 0.4831, 0.7182], ["O", 0.6932, 0.8014, 0.9213], ["O", 0.6166, 0.6242, 0.9908], ["O", 0.1273, 0.387, 0.6962], ["O", 0.9511, 0.4619, 0.4905], ["O", 0.8811, 0.3037, 0.7294], ["Ti", 0.5786, 0.6303, 0.7124], ["Ti", 0.0286, 0.9901, 0.7648], ["O", 0.2758, 0.9946, 0.9515], ["O", 0.6772, 0.9388, 0.6647], ["O", 0.507, 0.9972, 0.9115], ["Ti", 0.1909, 0.7136, 0.5483], ["O", 0.7758, 0.0506, 0.8694], ["O", 0.373, 0.3222, 0.6977], ["Ti", 0.8791, 0.7706, 0.7149], ["O", 0.022, 0.1795, 0.8634], ["O", 0.2057, 0.547, 0.5521], ["Hf", 0.6951, 0.3027, 0.7366], ["O", 0.7108, 0.7546, 0.7181], ["O", 0.4841, 0.4619, 0.4939], ["O", 0.6198, 0.2522, 0.6796], ["Ti", 0.5444, 0.432, 0.5491], ["O", 0.2564, 0.7757, 0.4977], ["O", 0.7923, 0.5351, 0.946], ["O", 0.6318, 0.9171, 0.793], ["O", 0.2505, 0.559, 0.9529], ["O", 0.5981, 0.6591, 0.6494], ["O", 0.4511, 0.7714, 0.9587], ["Ti", 0.1835, 0.7966, 0.8245], ["Ti", 0.4665, 0.194, 0.6754], ["Hf", 0.9358, 0.5622, 0.8095], ["Ti", 0.2165, 0.4708, 0.811], ["O", 0.8931, 0.3893, 0.8566], ["Ti", 0.2178, 0.5979, 0.8959], ["O", 0.4122, 0.5978, 0.6929], ["O", 0.4825, 0.0471, 0.7054], ["O", 0.1153, 0.4636, 0.8826], ["Hf", 0.4051, 0.6539, 0.6275], ["O", 0.6814, 0.1019, 0.7462], ["O", 0.9529, 0.0001, 0.588], ["Hf", 0.8645, 0.7392, 0.9179], ["O", 0.9321, 0.6677, 0.7561], ["O", 0.9455, 0.8934, 0.8984], ["O", 0.4886, 0.8323, 0.7329], ["Hf", 0.5816, 0.9164, 0.5284], ["O", 0.0366, 0.7532, 0.5643], ["O", 0.9907, 0.2951, 0.9521], ["O", 0.0476, 0.4143, 0.7936], ["O", 0.7114, 0.826, 0.492], ["Hf", 0.3309, 0.9403, 0.7318], ["Ti", 0.9423, 0.8317, 0.6051], ["Ti", 0.6126, 0.4875, 0.8035], ["O", 0.6333, 0.4881, 0.8621], ["O", 0.1106, 0.1183, 0.9911], ["Ti", 0.0707, 0.1365, 0.5996], ["O", 0.8052, 0.23, 0.4977], ["O", 0.0349, 0.1664, 0.6572], ["O", 0.3402, 0.0908, 0.7684], ["O", 0.8718, 0.6409, 0.8642], ["O", 0.0635, 0.9259, 0.8239], ["Ti", 0.6365, 0.807, 0.6249], ["O", 0.5594, 0.7852, 0.5721], ["O", 0.2493, 0.5288, 0.6404], ["O", 0.1522, 0.8955, 0.7473], ["O", 0.38, 0.3844, 0.9868], ["O", 0.2817, 0.7736, 0.5948], ["O", 0.1931, 0.2796, 0.588], ["O", 0.7586, 0.247, 0.8012], ["O", 0.7257, 0.0525, 0.9609], ["Ti", 0.5356, 0.8321, 0.9119], ["O", 0.5054, 0.7691, 0.8575], ["Ti", 0.7672, 0.4361, 0.894], ["O", 0.1142, 0.6439, 0.8163], ["Ti", 0.7052, 0.0768, 0.8085], ["O", 0.0068, 0.6977, 0.9576], ["O", 0.9925, 0.4449, 0.5888], ["Ti", 0.3407, 0.9469, 0.6182], ["O", 0.1159, 0.1208, 0.4594], ["O", 0.4566, 0.8434, 0.6417], ["O", 0.295, 0.2238, 0.4992], ["O", 0.5749, 0.1405, 0.8409], ["O", 0.2289, 0.2421, 0.9213], ["Hf", 0.6466, 0.1261, 0.91], ["Ti", 0.2866, 0.4618, 0.6995], ["O", 0.9006, 0.9272, 0.7343], ["Ti", 0.1551, 0.4458, 0.5955], ["O", 0.7137, 0.297, 0.9152], ["Ti", 0.0318, 0.2598, 0.7065], ["O", 0.623, 0.1121, 0.459], ["O", 0.4668, 0.5354, 0.5861], ["O", 0.7706, 0.485, 0.7875], ["O", 0.4882, 0.2064, 0.9468], ["O", 0.0647, 0.1616, 0.7564], ["O", 0.1161, 0.6221, 0.4621], ["O", 0.392, 0.1329, 0.6279], ["O", 0.6227, 0.6276, 0.4577], ["O", 0.3205, 0.5523, 0.8539], ["Ti", 0.3504, 0.1128, 0.9186], ["O", 0.9557, 0.2118, 0.5601], ["Ti", 0.9479, 0.0182, 0.862], ["Ti", 0.0885, 0.3038, 0.9032], ["O", 0.7883, 0.795, 0.5968], ["O", 0.3385, 0.1033, 0.8613], ["O", 0.8936, 0.0638, 0.8034], ["O", 0.4688, 0.9367, 0.4779]]}, "definitions": "The barrier for holes is the channel's valence edge less the insulator's, and that for electrons is the insulator's conduction edge less the channel's. By our own rule, the glass's valence edge passes over one filled level for every 20 anions, which in oxides usually puts it 0.2 to 0.7 eV under the highest, and with nitrogen can put it further. Its conduction edge passes over up to as many empty levels that are spread over fewer than ten atoms.", "run_times": ["r²SCAN and HSE06 on the channel's crystal in our DFT code (8 atoms): 26 s on 16 vCPUs (Intel Xeon).", "melt, quench and vibrations of the glass with PET-MAD, 6 runs (102 atoms): 1,561 to 2,541 s each on 4 vCPUs (AMD EPYC).", "r²SCAN relaxation of the glass in our DFT code, 6 runs (102 atoms): 176 to 588 s each on 16 vCPUs (AMD EPYC).", "levels of the glass in our DFT code, once with HSE06 and twice with dielectric-dependent PBE0, 6 runs (102 atoms): 340 to 670 s each on 16 vCPUs (AMD EPYC).", "melt and quench of the insulator on the channel with PET-MAD, 10 runs (215 atoms): 969 to 2,404 s each on 16 vCPUs (AMD EPYC).", "r²SCAN relaxation of the stack in our DFT code, 10 runs (215 atoms): 167 to 380 s each on 16 vCPUs (AMD EPYC, Intel Xeon)."]}